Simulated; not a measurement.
{"formula": "GdZnSn2", "space_group": "P4/nmm", "property": "altermagnetism and spin splitting", "method": {"name": "r²SCAN", "program": "dft", "known_error": "Its classing of a given order agreed with a second analysis for all 137 antiferromagnets in our tests, so it is as sure as the calculated order and structure."}, "notes": ["The values leave out spin–orbit coupling.", "The remaining notes are on the crystal's structure and ground state.", "r²SCAN puts grey tin, the reference for Sn, about 0.1 eV per atom too far below white tin, the metal (against the real difference in Mehl et al., arXiv:2010.07168). So a metal's formation energy can be about 0.1 eV too high for each Sn atom, as our fit to measured intermetallics also finds, with a wide scatter. That changes its energy above the hull only where elemental Sn is a competing phase.", "r²SCAN can choose the wrong magnetic order in a metal."], "structure": {"origin_choice": 2, "cell": {"a": 4.356, "c": 9.943}, "sites": [["Gd", "2c", 0.25, 0.25, 0.2481], ["Zn", "2a", 0.75, 0.25, 0], ["Sn", "2b", 0.75, 0.25, 0.5], ["Sn", "2c", 0.25, 0.25, 0.825]], "relaxed_in": "r²SCAN", "starting_structure": "a calculated one from the Open Quantum Materials Database"}, "values": {"is_altermagnet": false, "largest_spin_moment_within_a_sphere_μB": 7.16}, "ground_state": {"method": "r²SCAN", "program": "dft", "energy_above_hull_meV_per_atom": 23, "magnetic_order": "antiferromagnetic"}, "notes_on_the_results": {"notes": ["In the calculated order, spins are opposed in all of the Gd–Gd pairs at 4.36 Å and in half at 5.82 Å. The real crystal's pattern can be another.", "It isn't an altermagnet, since a translation takes one spin's atoms to the other's, which makes the two spins' bands the same at every k-point. None of the orders that were searched is one."]}}